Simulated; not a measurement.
{"formula": "AlVF5", "space_group": "Immm", "property": "refractive index and optical absorption", "method": {"name": "r²SCAN+U by independent particles, moved to HSE06's gap, without excitons, local fields, phonons or spin–orbit coupling", "program": "dft", "known_error": "We have no test on magnets, and in our tests on 54 other crystals with direct gaps over 1.2 eV, it missed the refractive index measured below the gap by 3% on average."}, "notes": ["In a magnet one shift for all transitions is crude, and those within an ion's own shell, which colour many such crystals, are missing.", "The onsets share the error of HSE06's gap. In our tests on 44 magnetic insulators of 3d metals, HSE06 missed the measured gap, mostly an edge of absorption, by 0.7 eV on average, and was usually too wide.", "Coordinates of k are in the reciprocal axes of the conventional cell.", "The remaining notes are on the crystal's structure and ground state.", "In our tests on five chlorides and bromides, the gap in r²SCAN with a U was up to 1.5 eV too narrow. We have tested no fluoride, whose gap may be several eV too narrow.", "r²SCAN+U can choose the wrong magnetic order, or give one to a crystal that really has none."], "caution": "The crystal's structure or ground state is in some doubt; see the notes after the results.", "values": {"refractive_index_at_long_wavelengths": 1.43, "electronic_permittivity": 2.05, "refractive_index_at_589_nm": 1.44, "birefringence_at_long_wavelengths": 0.003, "birefringence_at_589_nm": 0.003, "abbe_number": 96, "onset_of_direct_absorption_at_1_per_μm_eV": 5.53, "onset_above_band_gap_eV": 1.15, "onset_of_direct_absorption_at_10_per_μm_eV": 9.66, "direct_absorption_at_589_nm_per_μm": 0, "efficiency_of_an_ideal_solar_cell_0.5_μm_thick_by_direct_absorption_percent": 0.0}, "structure": {"cell": {"a": 3.542, "b": 6.204, "c": 7.599}, "sites": [["Al", "2a", 0, 0, 0], ["V", "2c", 0.5, 0.5, 0], ["F", "2b", 0, 0.5, 0.5], ["F", "4g", 0, 0.2962, 0], ["F", "4i", 0, 0, 0.2329]], "relaxed_in": "r²SCAN+U (U = 1 eV on V)", "starting_structure": "a calculated one from the Alexandria database"}, "ground_state": {"method": "r²SCAN+U", "program": "dft", "energy_above_hull_meV_per_atom": 34, "magnetic_order": "ferromagnetic", "kind_of_order_is_decided_in_this_method": false}, "notes_on_the_results": {"notes": ["Every transition is moved up by 1.21 eV, which makes the least direct gap 4.45 eV, as in HSE06. The band gap in HSE06 is 4.38 eV, and without phonons nothing is absorbed between the two.", "The transition across r²SCAN+U's least direct gap, at the zone-boundary point k = (0.5, 0.5, 0), is forbidden or nearly so: its Kane energy 2|p|²/m is under 0.01 eV. No transition at that point up to 3.0 eV higher has a mean Kane energy of 1 eV.", "Direct absorption that is under 1 per μm, but can still matter in a thick piece, begins at the least direct gap of 4.45 eV.", "Some polarisation reaches 1 per μm at 5.35 eV, and each has done so by 7.75 eV. But they don't all reach it at once until 9.05 eV. By axis, it is first reached at 5.50 eV along a, 5.35 eV along b and 7.74 eV along c.", "The remaining notes are on the crystal's structure and ground state.", "The magnetic order is undecided, since the lowest states are too close to rank with confidence."]}, "run_times": {"this_property": ["HSE06 single point with band energies (7 atoms, 81 k-points, bands at 6 k-points, spin-polarised): 21 s on 16 vCPUs (AMD EPYC).", "r²SCAN+U single point with independent-particle optics, 2 runs (7 atoms, 576 k-points, spin-polarised): 26 s (1 k-point for the optics, 17 empty bands) and 4.7 min (25 empty bands, k·p interpolation between the k-points) on 4 vCPUs (AMD EPYC).", "Together these used 26 vCPU-minutes."]}}